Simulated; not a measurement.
{"formula": "Ca2Co(CN)2", "space_group": "Ibam", "property": "magnetocrystalline anisotropy and orbital moments", "method": {"name": "r²SCAN with spin–orbit coupling, in the projected form, by second variation, summed by tetrahedra", "program": "dft", "known_error": "On 20 ferromagnetic metals in our tests, given their measured structures and orders, it had the measured easy direction for 16 and the anisotropy constant within a factor of two for 10, but another order can reverse its sign. r²SCAN has no unique form for spins that can tilt. On 60 random magnets with small cells, in the DFT code but with smearing, older PAW data and coarser k-meshes, the spin–orbit part in its multicollinear form, which we trust less, differed from the projected form's by a median of 21%, and had the other sign for 6. In the projected form, second variation came within 10% of self-consistent runs for 56 of the 58 of those that had both."}, "notes": ["The anisotropy is for 0 K, and includes the dipolar energy. We haven't tested the orbital moments against measurements.", "The remaining notes are on the crystal's structure and ground state.", "Without a U, r²SCAN can turn an insulating salt or complex with moments into a metal.", "r²SCAN puts the magnetic metals Cr, Fe and Co too low in energy beside many of their compounds, so this crystal's energy above the hull may be too high."], "caution": "The crystal's structure or ground state is in some doubt; see the notes after the results.", "structure": {"cell": {"a": 7.292, "b": 9.79, "c": 4.904}, "sites": [["Ca", "8j", 0.1594, 0.3512, 0], ["Co", "4a", 0, 0, 0.25], ["C", "8j", 0.1701, 0.0761, 0], ["N", "8j", 0.1655, 0.6245, 0]], "relaxed_in": "r²SCAN", "starting_structure": "a calculated one, made by putting other elements into a structure from the Materials Project or the Crystallography Open Database and relaxing it with the learned potential PET-OMat"}, "values": {"anisotropy_constant_MJ_per_m3": 0.0054, "anisotropy_energy_meV_per_magnetic_atom": 0.0059, "easy_axis": "c", "hard_axis": "a", "direction_is_clear_of_the_k_point_error": false, "orbital_moments_μB": {"spins along c": {"Co": 0.005}, "spins along b": {"Co": 0.003}}}, "ground_state": {"method": "r²SCAN", "program": "dft", "energy_above_hull_meV_per_atom": 9, "magnetic_order": "ferromagnetic", "kind_of_order_is_decided_in_this_method": false}, "notes_on_the_results": {"notes": ["Spin–orbit coupling is added to the collinear state by second variation. In r²SCAN the spin moments within atomic spheres are Co 0.41 and 0.10 μB.", "The easiest direction comes out as c. Spins along b cost 0.0059 meV per magnetic atom more, and along a, the hardest, 0.0404. The barrier between the first two is K = 0.0054 MJ/m³, to within about 0.0109 from the k-points and how they are summed. K is too near its error, so which direction is easier isn't settled.", "In meV per magnetic atom, the energy along b less that along c is made of +0.0053 from spin–orbit coupling in second variation with smearing, −0.0004 from removing the smearing and +0.0010 from the dipolar fields between the atoms (without a sample's shape). Half the change in each element's spin–orbit energy is Ca +0.0002, Co +0.0042, C +0.0001, N +0.0002. That splits what two elements cause together equally between them, and would add up to the first part if second order were exact.", "Orbital moments are means over a site's atoms, projected on orthogonalised (Löwdin) atomic orbitals, in second variation, and positive where parallel to the atom's spin.", "The dipolar part is summed over the spin density of the run without spin–orbit coupling. It leaves out each atom's field on itself, taking an atom to be all the points that lie nearest to it. With touching spheres as the atoms, it would be +0.0009 meV per magnetic atom, in place of +0.0010.", "In its projected form, r²SCAN sees the spin density only along the direction that is being tested, so a tilt of the spins away from that direction has no exchange field.", "The finest k-mesh has 2,304 points. The directions' energies are summed on it by tetrahedra, which have no smearing but converge more slowly with the k-mesh. The density, the spin and orbital moments and the elements' shares have a Gaussian smearing of 0.1 eV. The PAW data and the cutoff, of 561 eV, are the defaults of the DFT code.", "The remaining notes are on the crystal's structure and ground state.", "The magnetic order is undecided, since the lowest states are too close to rank with confidence. DFT often gives a metal weak moments that the real one lacks, so this one's may not be real."]}, "run_times": {"this_property": ["r²SCAN single point (14 atoms, 288 k-points, spin-polarised): 78 s on 4 vCPUs (Intel Xeon).", "NumPy and SciPy, dipolar sum over the spin density: 8 s on 4 vCPUs (Intel Xeon).", "r²SCAN single point with force-theorem magnetic anisotropy, continued from the converged state (14 atoms, 288 k-points, 2,304-point k-mesh for the non-self-consistent bands, spin-polarised): 10 min on 4 vCPUs (Intel Xeon).", "Together these used 46 vCPU-minutes."]}}